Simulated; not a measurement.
{"formula": "NbWNi14", "space_group": "P4/mmm", "property": "Bader charges", "method": {"name": "r²SCAN, with Bader's analysis of the density", "program": "our DFT code", "known_error": "In our tests on over 100 crystals, our DFT code's and VASP's mean charges of an element differed by 0.01 e in the median, and by about 0.3 e at most, in perchlorates, where our DFT code's match a calculation with all the electrons."}, "notes": ["Sites are numbered by element in the order of the structure's list, and are given only where an element's atoms differ by 0.05 e or more.", "A Bader charge is not an oxidation state: in a salt it's usually smaller, and in an alloy it also counts how the atoms share the space.", "Our own script averages the atoms' charges, and gives any maximum of the density on a bond between two like atoms of a non-metal or metalloid to those atoms.", "Electrons between the atoms, as in an electride, count as an atom's unless the density has a maximum there.", "The values leave out spin–orbit coupling.", "The remaining notes are on the crystal's structure and ground state.", "r²SCAN can give a metal moments that are too large, or that the real one lacks, and can choose the wrong order."], "values": {"mean_charges_e": {"Nb": 1.3, "W": 0.84, "Ni": -0.15}, "charges_of_unlike_sites_e": {"Ni1": 0.0, "Ni2": 0.03, "Ni3": -0.03, "Ni4": -0.32, "Ni5": -0.18}, "mean_basin_volumes_Å3": {"Nb": 11.8, "W": 13.2, "Ni": 11.0}}, "structure": {"cell": {"a": 5.06, "c": 6.979}, "sites": [["Nb", "1a", 0, 0, 0], ["W", "1c", 0.5, 0.5, 0], ["Ni", "1b", 0, 0, 0.5], ["Ni", "1d", 0.5, 0.5, 0.5], ["Ni", "2e", 0, 0.5, 0.5], ["Ni", "2f", 0, 0.5, 0], ["Ni", "8r", 0.2522, 0.2522, 0.2556]], "relaxed_in": "r²SCAN", "starting_structure": "a calculated one from the Alexandria database"}, "ground_state": {"method": "r²SCAN", "program": "our DFT code", "energy_above_hull_meV_per_atom": 37, "magnetic_order": "ferromagnetic"}, "run_times": {"this_property": ["Our DFT code, r²SCAN single point with Bader charges (16 atoms, 1,176 k-points, spin-polarised): 3.8 min on 16 vCPUs (Intel Xeon)."]}}